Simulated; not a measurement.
{"formula": "In4Te3", "space_group": "Pnnm", "property": "surface energy and band edges", "of": {"face": "(1 2 0)", "termination": "half a plane of Te, with In at 0.27 Å beneath it as cut"}, "method": {"name": "r²SCAN+rVV10 on a slab, with HSE06 for the band edges that are marked so", "program": "dft", "known_error": "In our tests on ten faces, ionisation energies were on average 0.4 eV off in HSE06 and 0.8 in r²SCAN, and up to 1.1 and 1.7 too low (MgO), and seven faces' affinities 0.3 and 0.4 eV off on average, and up to 0.9 and 1.2; the surface energy is untested."}, "notes": ["Those differ slightly, which adds to the error of any difference between the runs, and can by itself fail a check.", "The band edges given are the crystal's own.", "The surface stress is rough: in our test on one face of a metal, it went from 0.8 to 1.9 N/m with the mesh and the thickness.", "The cut leaves half of one plane on each side, and a face that ends in a whole plane can have very different values.", "The slab is bare and stoichiometric. A learned potential (PET-OMat) chose its cut and starting positions, from which r²SCAN+rVV10 relaxed it, with its middle held. A reconstruction may have been missed.", "The remaining notes are on the crystal's structure and ground state.", "The ground state's band edges weren't searched for again with spin–orbit coupling, so its gap with that may be too wide. The ground state's two gaps alone don't show whether spin–orbit coupling has inverted the bands."], "caution": "Some of these results are doubtful; see the notes after them.", "values": {"surface_energy_J_per_m2": 0.44, "ionisation_energy_eV": 4.6, "electron_affinity_eV": 4.27, "ionisation_energy_hse06_eV": 4.63, "electron_affinity_hse06_eV": 4.15, "work_function_eV": 4.66, "gap_at_face_eV": 0.0, "tensile_surface_stress_averaged_over_directions_N_per_m": 0.8, "outer_atoms_move_out_from_slab_middle_A": {"Te": 0.0}}, "structure": {"cell": {"a": 12.838, "b": 15.713, "c": 4.454}, "sites": [["In", "4g", 0.0257, 0.1852, 0], ["In", "4g", 0.1063, 0.4292, 0], ["In", "4g", 0.1456, 0.0375, 0], ["In", "4g", 0.1554, 0.7145, 0], ["Te", "4g", 0.3525, 0.4241, 0], ["Te", "4g", 0.3598, 0.0961, 0], ["Te", "4g", 0.3628, 0.7758, 0]], "relaxed_in": "r²SCAN+rVV10", "starting_structure": "a measured one from the Crystallography Open Database", "slab": {"atoms": 84, "thickness_A": 20.1, "surface_cell": {"a": 4.45, "b": 30.1, "gamma": 90.0}}}, "ground_state": {"method": "r²SCAN+rVV10", "program": "dft", "energy_above_hull_meV_per_atom": 0, "magnetic_order": "none"}, "notes_on_the_results": {"notes": ["The face has states of its own at the Fermi level. Moments or a larger reconstruction could open a gap and lower the energy.", "HSE06 was run on a mesh that is coarse for a slab with no gap, so its band edges are less sure.", "The cut breaks 7.5 In–Te (3.16 to 3.47 Å) and 2.2 In–In (2.81 to 3.52 Å) bonds per nm², besides 3.0 In–Te (3.58 Å) contacts, for the two new faces together.", "The values leave out spin–orbit coupling, which takes the crystal's gap from 0.33 to 0.31 eV, and can move both band edges. If it inverts the bands, the real face may have states that cross the gap.", "Another cut of this face, which the learned potential puts about as low or lower, wasn't calculated to the end or failed a check.", "The remaining notes are on the crystal's structure and ground state.", "In r²SCAN+rVV10, a gap as narrow as this crystal's is often half the real one, or less."]}, "run_times": {"this_property": ["The learned potential PET-OMat, first guess at the structure, which DFT may not use (28 atoms): 8 s on 4 vCPUs (Intel Xeon).", "The learned potential PET-OMat, screening and relaxations of candidate slabs, 3 runs (at most 128 atoms): from 64 s (1 face) to 6.8 min (12 faces) on 16 vCPUs, summing to 11 min.", "r²SCAN+rVV10 relaxation in a fixed cell (28 atoms, 10 k-points, cell with vacuum, 5 steps): 73 s on 4 vCPUs (Intel Xeon).", "r²SCAN+rVV10 relaxation in a fixed cell, 8 runs (cell with vacuum): from 37 s (28 atoms, 10 k-points, 6 steps) to 4.6 min (84 atoms, 18 k-points, 7 steps) on 16 vCPUs (AMD EPYC), summing to 14 min.", "r²SCAN+rVV10 single point, 4 runs (28 atoms): from 51 s (8 k-points, cell with vacuum) to 4.7 min (260 k-points) on 4 vCPUs, summing to 7.7 min.", "r²SCAN+rVV10 single point, 14 runs: from 13 s (28 atoms, 8 k-points, cell with vacuum) to 6.5 min (84 atoms, 26 k-points, cell with vacuum) on 16 vCPUs (AMD EPYC), summing to 20 min.", "r²SCAN+rVV10 single point with band energies, 5 runs: from 15 s (28 atoms, 24 k-points, bands at 1 k-point) to 4.2 min (84 atoms, 26 k-points, bands at 15 k-points, cell with vacuum) on 16 vCPUs (AMD EPYC), summing to 11 min.", "HSE06 single point (28 atoms, 10 k-points): 56 s on 32 vCPUs (AMD EPYC).", "HSE06 single point, 3 runs (28 atoms, 8 k-points, cell with vacuum): 12 to 19 min each on 16 vCPUs (AMD EPYC), summing to 49 min.", "HSE06 single point (56 atoms, 5 k-points, cell with vacuum): 83 min on 32 vCPUs (Intel Xeon).", "Together these used 73 vCPU-hours.", "These runs were for 5 cuts of its faces together."]}}